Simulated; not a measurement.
{"subject": "A step of wet etching: the Si–Ge bond of Si(OSiH₃)₃–GeH₃, attacked in water by H₂O₂, as an oxidant, with 3 further water molecules", "context": "The cluster is a free molecule that stands for one site of SiGe under its native oxide, with no lattice to hold it. The etchant is met in peroxide baths. Clusters and etchants are crossed systematically, so this needn't be a workable etch, and one step's rate isn't a film's etch rate.", "cluster_smiles": "[SiH3]O[Si:1](O[SiH3])(O[SiH3])[GeH3:2]", "etchant_smiles": "[OH:3][OH:4]", "numbered_atoms": "1 is the centre, 2 leaves it, and 3 or an atom like it attacks, and parts from 4. Protons on N, O, S and halogens are free to move, so the names are of the starting forms.", "total_charge": 0, "method": {"search": "A learned potential (OrbMol-v2), with a correction for the solvent that we fitted to DFT, searched at random for the complexes, intermediates and saddles, with protons passing directly or by way of the other molecules. It kept only paths on which the named etchant breaks the named bond, though a water may bind the centre too, and which leave the cluster's other bonds whole. So an attack by another of the molecules, on another bond or on a capping group may be faster. Most of that search ran on a quicker network that we taught to copy the potential, which then refined the lowest. All structures are closed shells, so no path by way of radicals, or of the solid's own electrons and holes, was searched.", "structures_and_vibrations": "B3LYP-D4 in PySCF, in a C-PCM continuum of water with SMD's radii (but at least 2 Å for metals), then converged the lowest candidates, followed each saddle downhill to both its ends by relaxations in short steps, and gave the vibrations, by differences of its forces. Its basis is def2-SVP on H to F, and def2-TZVP on heavier atoms without the main groups' f functions, with diffuse functions on N, chalcogens and halogens. Every structure, vibration and energy here is from DFT or beyond. ", "energies": "Final energies are single points by PySCF, in the def2-TZVPD basis with density fitting, in SMD's continuum of water at 25 °C, with SMD18's radii for Br and I and at least 2 Å for each metal. Elements past Kr have def2's scalar-relativistic core potentials, and there is no other relativity, no spin–orbit coupling and no counterpoise correction. The second continuum is C-PCM, with 1.2 times the van der Waals radii (1.32 Å for H, and at least 2.4 Å for metals) and no surface tensions. The values in a vacuum are on the same structures. There most ions with two or more negative charges don't bind their last electrons, which only the basis holds in. CCSD(T) is a composite estimate of its basis limit in a vacuum, with ωB97M-V's solvation energy added: Hartree–Fock in quadruple zeta, MP2's correlation extrapolated from triple and quadruple zeta (both by PySCF), and Psi4's DLPNO-CCSD(T) less its local MP2 in triple zeta, with its normal cut-offs, but for a tight one on pairs and looser ones on triples. The bases are jun-cc-pV(n+d)Z for H, B to F and Al to Cl, cc-pwCVnZ for the d block, and aug-cc-pwCVnZ less its highest diffuse shell for the heavier p block, with core potentials from Cu on. The d block's outer cores and the heavier p block's d shells are correlated, and other cores are frozen. On 14 small reactions of ours, the local approximation was 0.014 eV (0.6% of their mean size) from canonical CCSD(T) on average, and at most 0.04 eV (3%), and bound every complex a little too weakly. ωB97M-V was repeated in def2-QZVPPD, as a check of the basis. Psi4 repeated ωB97M-V as a second code, with PCMSolver's IEF-PCM on the same spheres, in the median of five tilings. It began from PySCF's orbitals in a small basis, and took from PySCF SMD's surface tensions and any core potentials' integrals.", "charges_and_bond_orders": "Charges, Wiberg's bond orders (both in intrinsic atomic orbitals) and frontier levels are ωB97M-V's in SMD. Atoms are numbered by their lines in that point's own structure, and angles are in degrees.", "free_energies": "A free energy adds to each method's energy the zero-point and thermal terms of a rigid rotor and harmonic oscillator, with Grimme's free-rotor entropy for soft modes, at 1 mol/L. Each state is the lowest arrangement that was found for it, with no symmetry number or entropy of conformers, so values are for one bond. Changes of conformer and of hydrogen bonds, the moves of protons away from an intermediate's centre or within the reactants' and products' complexes, and a metal's uptake of water are all taken to be fast.", "barriers_and_rates": "The barrier is the largest rise in free energy along the path, from the separate reactants, their complex, or any intermediate that is reached before that rise's top. B3LYP-D4, with estimated thermal terms, judges which minima off the path are so reached. But where such a minimum seemed deep enough to raise the barrier, and its way in lay within about 30 kJ/mol of that top, ωB97M-V at 25 °C settles it for all methods. Every method's barrier is along the path that is lowest by ωB97M-V, which needn't be its own lowest. Rates are Eyring's, with no tunnelling or recrossing. The continuum is that of pure water at 25 °C at every temperature, which is a rough stand-in for a hot or concentrated bath, and its own entropy is counted in the energy. Bringing molecules together costs a gas's entropy here, so a barrier from the separate reactants probably grows too fast with temperature, by roughly 15 kJ/mol in 100 K, and these rates give no reliable activation energy."}, "known_errors": "These calculations missed their check against measurements, in every method. On 31 measured rates of molecules in water, ωB97M-V's barriers are 13 kJ/mol (17%) off on average, which is over a hundredfold in rate. It orders 49 of 53 clearly different pairs of molecules' rates rightly, but its differences are about as far off as the measured ones are large. Against 19 etch rates of Si, Ge and their compounds, each taken as one site's barrier, it's 27 kJ/mol (30%) off, and orders only 16 of 21 clear pairs rightly, so it doesn't predict selectivities. Its 22 activation energies are 30 kJ/mol (51%) too low on average. No molecule tested an oxidation, fluoride's attack on Si, or any bond of Si or Ge but Si–O, and nothing tested HfO₂, ZrO₂, a low-k film or any III–V compound but AlN. For bonds of Ge, ωB97M-V rightly makes SiGe slower than Si in TMAH, but with a barrier 40 kJ/mol (46%) too high. That of Ge in H₂O₂ is 57 (83%) too high, which wrongly makes it slower than Si there, though it really etches far faster. In our oxidations by peroxides, ωB97M-V is on average 14 kJ/mol (about 12% of the barrier) above CCSD(T) at 100 highest saddles whose O–O is over 1.7 Å, by up to 49, but on average level with it at 292 shorter ones. So a barrier with a long O–O is probably too high, and its choice between two mechanisms with unlike O–O lengths is unreliable. The products' complex is the lowest oxidised form that was found, which may lie further steps beyond the last saddle. In our own tests, three new searches in place of the one, with an earlier and less thorough way of following them up, moved 102 barriers by 4 kJ/mol (6%) on average, 13 of them by over 10, and by at most 26. Converging and vibrating the structures again in a triple-zeta basis on every atom moved 21 smaller cases' barriers by 1.2 kJ/mol (1.4%) on average, and by at most 4. The forces leave out the grid's response. Adding it, on a finer grid, moved 34 structures' free energies by 0.3 kJ/mol on average (0.4% of a typical barrier), and by at most 3.", "separate_reactants": {"about": "The zero of every level is the cluster alone at 1 mol/L, and the etchant together with its waters at 1 mol/L, each in the continuum.", "cluster": {"centre": "Si3", "centre's_charge": 1.56, "centre's_neighbours": [{"atoms": "Si3–Ge4", "group": "GeH₃, which leaves", "length_ang": 2.369, "bond_order": 0.91, "charge": 0.18}, {"atoms": "Si3–O2", "group": "O(Si)", "length_ang": 1.633, "bond_order": 0.73, "charge": -1.01, "hydrogen_bonds_accepted": 0, "angle_from_the_leaving_atom": 110}, {"atoms": "Si3–O5", "group": "O(Si)", "length_ang": 1.633, "bond_order": 0.73, "charge": -1.01, "hydrogen_bonds_accepted": 0, "angle_from_the_leaving_atom": 110}, {"atoms": "Si3–O7", "group": "O(Si)", "length_ang": 1.633, "bond_order": 0.73, "charge": -1.01, "hydrogen_bonds_accepted": 0, "angle_from_the_leaving_atom": 110}], "highest_filled_eV": -10.067, "lowest_empty_eV": 0.827, "imaginary_modes_counted_as_real_per_cm": ["12i"]}, "etchant_with_its_waters": {"molecules": "H₂O₂ + 3 H₂O", "highest_filled_eV": -10.452}}, "mechanism": "oxidation in several steps", "lowest_path_found": [{"point": "the reactants' complex", "molecules": "GeSi₄H₁₂O₃ + H₂O₂ + 3 H₂O", "free_energy_at_25_C_kJ_per_mol": {"ωB97M-V": 34.3, "PBE0-D3(BJ)": 31.3, "r²SCAN-D4": 29.9, "LC-ωPBE-D3(BJ)": 34.0, "ωB97M-V in C-PCM": 39.3}, "energy_without_thermal_terms_by_ωB97M-V_kJ_per_mol": -32.4, "centre": "Si3", "centre's_charge": 1.54, "centre's_neighbours": [{"atoms": "Si3–Ge8", "group": "GeH₃, which leaves", "length_ang": 2.378, "bond_order": 0.89, "charge": 0.16}, {"atoms": "Si3–O2", "group": "O(Si)", "length_ang": 1.624, "bond_order": 0.75, "charge": -1.0, "hydrogen_bonds_accepted": 0, "angle_from_the_leaving_atom": 112}, {"atoms": "Si3–O4", "group": "O(Si)", "length_ang": 1.643, "bond_order": 0.72, "charge": -0.99, "hydrogen_bonds_accepted": 1, "angle_from_the_leaving_atom": 112}, {"atoms": "Si3–O6", "group": "O(Si)", "length_ang": 1.642, "bond_order": 0.71, "charge": -1.0, "hydrogen_bonds_accepted": 1, "angle_from_the_leaving_atom": 111}]}, {"point": "saddle 1", "what": "Between the two ends of its descents, Si3–O10 forms, H27 moves from O11 to O4, H29 moves from O13 to O11, H31 moves from O10 to O12 and H33 moves from O12 to O13.", "unstable_mode_per_cm": "354i", "that_mode_mostly_changes": ["O11–H27", "O4–H27"], "free_energy_at_25_C_kJ_per_mol": {"ωB97M-V": 99.4, "PBE0-D3(BJ)": 98.4, "r²SCAN-D4": 83.4, "LC-ωPBE-D3(BJ)": 104.2, "ωB97M-V in C-PCM": 99.4}, "energy_without_thermal_terms_by_ωB97M-V_kJ_per_mol": 31.8, "note": "By ωB97M-V, with the thermal terms, it lies under a neighbouring minimum, and so is no barrier from that side.", "centre": "Si3", "centre's_charge": 1.53, "centre's_neighbours": [{"atoms": "Si3–Ge8", "group": "GeH₃, which leaves", "length_ang": 2.406, "bond_order": 0.83, "charge": 0.14}, {"atoms": "Si3–O2", "group": "O(Si)", "length_ang": 1.657, "bond_order": 0.7, "charge": -1.0, "hydrogen_bonds_accepted": 0, "angle_from_the_leaving_atom": 126}, {"atoms": "Si3–O4", "group": "OH(Si)", "length_ang": 1.768, "bond_order": 0.54, "charge": -0.86, "hydrogen_bonds_accepted": 0, "angle_from_the_leaving_atom": 121}, {"atoms": "Si3–O6", "group": "O(Si)", "length_ang": 1.747, "bond_order": 0.53, "charge": -1.02, "hydrogen_bonds_accepted": 0, "angle_from_the_leaving_atom": 90}, {"atoms": "Si3–O10", "group": "O(O)", "length_ang": 1.788, "bond_order": 0.55, "charge": -0.54, "hydrogen_bonds_accepted": 1, "angle_from_the_leaving_atom": 86}], "other_changing_bonds": [{"atoms": "O4–H27", "length_ang": 1.151, "bond_order": 0.46}, {"atoms": "O11–H27", "length_ang": 1.271, "bond_order": 0.36}, {"atoms": "O13–H29", "length_ang": 1.568, "bond_order": 0.17}]}, {"point": "intermediate 1", "what": "an adduct", "molecules": "GeSi₄H₁₄O₅ + 3 H₂O", "free_energy_at_25_C_kJ_per_mol": {"ωB97M-V": 100.9, "PBE0-D3(BJ)": 100.1, "r²SCAN-D4": 87.3, "LC-ωPBE-D3(BJ)": 107.6, "ωB97M-V in C-PCM": 100.0}, "energy_without_thermal_terms_by_ωB97M-V_kJ_per_mol": 29.9, "centre": "Si3", "centre's_charge": 1.56, "centre's_neighbours": [{"atoms": "Si3–Ge8", "group": "GeH₃, which leaves", "length_ang": 2.446, "bond_order": 0.77, "charge": 0.09}, {"atoms": "Si3–O2", "group": "O(Si)", "length_ang": 1.662, "bond_order": 0.66, "charge": -1.0, "hydrogen_bonds_accepted": 0, "angle_from_the_leaving_atom": 99}, {"atoms": "Si3–O4", "group": "O(Si)", "length_ang": 1.675, "bond_order": 0.65, "charge": -1.0, "hydrogen_bonds_accepted": 1, "angle_from_the_leaving_atom": 94}, {"atoms": "Si3–O6", "group": "OH(Si)", "length_ang": 1.912, "bond_order": 0.38, "charge": -0.83, "hydrogen_bonds_accepted": 0, "angle_from_the_leaving_atom": 175}, {"atoms": "Si3–O10", "group": "O(O)", "length_ang": 1.7, "bond_order": 0.71, "charge": -0.55, "hydrogen_bonds_accepted": 0, "angle_from_the_leaving_atom": 84}]}, {"point": "saddle 2", "what": "Between the two ends of its descents, Ge8–O10 forms, Si3–Ge8 breaks, O9–O10 breaks, H27 moves from O6 to O13 and H30 moves from O13 to O12.", "unstable_mode_per_cm": "568i", "that_mode_mostly_changes": ["O6–H27", "O13–H27"], "free_energy_at_25_C_kJ_per_mol": {"ωB97M-V": 107.4, "PBE0-D3(BJ)": 104.9, "r²SCAN-D4": 83.2, "LC-ωPBE-D3(BJ)": 115.6, "ωB97M-V in C-PCM": 115.7}, "energy_without_thermal_terms_by_ωB97M-V_kJ_per_mol": 49.9, "centre": "Si3", "centre's_charge": 1.58, "centre's_neighbours": [{"atoms": "Si3–Ge8", "group": "GeH₃, which leaves", "length_ang": 2.466, "bond_order": 0.74, "charge": 0.09}, {"atoms": "Si3–O2", "group": "O(Si)", "length_ang": 1.655, "bond_order": 0.67, "charge": -1.0, "hydrogen_bonds_accepted": 0, "angle_from_the_leaving_atom": 101}, {"atoms": "Si3–O4", "group": "O(Si)", "length_ang": 1.67, "bond_order": 0.67, "charge": -1.01, "hydrogen_bonds_accepted": 0, "angle_from_the_leaving_atom": 90}, {"atoms": "Si3–O6", "group": "O(Si)", "length_ang": 1.831, "bond_order": 0.45, "charge": -0.89, "hydrogen_bonds_accepted": 1, "angle_from_the_leaving_atom": 168}, {"atoms": "Si3–O10", "group": "O(O)", "length_ang": 1.724, "bond_order": 0.64, "charge": -0.54, "hydrogen_bonds_accepted": 1, "angle_from_the_leaving_atom": 80}], "other_changing_bonds": [{"atoms": "O6–H27", "length_ang": 1.211, "bond_order": 0.41}, {"atoms": "Ge8–O10", "length_ang": 2.752, "bond_order": 0.08}, {"atoms": "O9–O10", "length_ang": 1.505, "bond_order": 0.92}, {"atoms": "O13–H27", "length_ang": 1.208, "bond_order": 0.42}]}, {"point": "the products' complex", "molecules": "GeSi₄H₁₂O₄ + 4 H₂O", "free_energy_at_25_C_kJ_per_mol": {"ωB97M-V": -444.2, "PBE0-D3(BJ)": -425.8, "r²SCAN-D4": -439.6, "LC-ωPBE-D3(BJ)": -436.6, "ωB97M-V in C-PCM": -440.8}, "energy_without_thermal_terms_by_ωB97M-V_kJ_per_mol": -511.9, "centre": "Si3", "centre's_charge": 1.92, "centre's_neighbours": [{"atoms": "Si3–Ge8", "group": "GeH₃(O), which leaves", "length_ang": 3.154, "bond_order": 0, "charge": 0.83}, {"atoms": "Si3–O2", "group": "O(Si)", "length_ang": 1.615, "bond_order": 0.75, "charge": -1.0, "hydrogen_bonds_accepted": 0}, {"atoms": "Si3–O4", "group": "O(Si)", "length_ang": 1.622, "bond_order": 0.73, "charge": -1.01, "hydrogen_bonds_accepted": 0}, {"atoms": "Si3–O6", "group": "O(Si)", "length_ang": 1.638, "bond_order": 0.69, "charge": -1.01, "hydrogen_bonds_accepted": 1}, {"atoms": "Si3–O10", "group": "O(Ge)", "length_ang": 1.615, "bond_order": 0.78, "charge": -0.96, "hydrogen_bonds_accepted": 1}], "imaginary_modes_counted_as_real_per_cm": ["29i"]}], "barrier": {"at_25_C_kJ_per_mol": {"ωB97M-V": 107.4, "PBE0-D3(BJ)": 104.9, "r²SCAN-D4": 87.3, "LC-ωPBE-D3(BJ)": 115.6, "ωB97M-V in C-PCM": 115.7}, "range_over_the_methods_kJ_per_mol": 28.4, "that_range_as_percent_of_ωB97M-V's_barrier": 26, "by_ωB97M-V_it_runs": "from the separate reactants to saddle 2", "its_parts_by_ωB97M-V_kJ_per_mol": {"energy_in_a_vacuum": 37.3, "the_continuum": 12.6, "zero_point_energy": -4.5, "thermal_enthalpy": -2.5, "minus_T_times_entropy": 64.6}, "the_same_rise_by_the_structures'_B3LYP-D4_kJ_per_mol": 111.5, "the_same_rise_in_repeats_kJ_per_mol": {"ωB97M-V/def2-QZVPPD": 112.5, "ωB97M-V by Psi4": 107.2}}, "rates": [{"celsius": 25, "barrier_by_ωB97M-V_kJ_per_mol": 107.4, "log10_of_the_rate_per_second_with_1_mol_per_L_of_etchant": {"ωB97M-V": -6.0, "PBE0-D3(BJ)": -5.6, "r²SCAN-D4": -2.5, "LC-ωPBE-D3(BJ)": -7.5, "ωB97M-V in C-PCM": -7.5}, "log10_of_the_dilute_rate_constant_from_the_separate_reactants_by_ωB97M-V_L_per_mol_s": -6.0}, {"celsius": 80, "barrier_by_ωB97M-V_kJ_per_mol": 119.1, "log10_of_the_rate_per_second_with_1_mol_per_L_of_etchant": {"ωB97M-V": -4.8, "PBE0-D3(BJ)": -4.4, "r²SCAN-D4": -1.8, "LC-ωPBE-D3(BJ)": -6.0, "ωB97M-V in C-PCM": -6.0}}], "another_path": {"mechanism": "oxidation in several steps", "points": ["the reactants' complex", {"point": "saddle 3", "what": "Between the two ends of its descents, Si3–O10 forms and H27 moves from O10 to O13.", "unstable_mode_per_cm": "510i", "that_mode_mostly_changes": ["O10–H27", "O13–H27"], "free_energy_at_25_C_kJ_per_mol": {"ωB97M-V": 70.6, "PBE0-D3(BJ)": 69.7, "r²SCAN-D4": 57.1, "LC-ωPBE-D3(BJ)": 71.3, "ωB97M-V in C-PCM": 77.5}, "energy_without_thermal_terms_by_ωB97M-V_kJ_per_mol": 9.3, "note": "By ωB97M-V, with the thermal terms, it lies under a neighbouring minimum, and so is no barrier from that side.", "centre": "Si3", "centre's_charge": 1.5, "centre's_neighbours": [{"atoms": "Si3–Ge8", "group": "GeH₃, which leaves", "length_ang": 2.395, "bond_order": 0.87, "charge": 0.15}, {"atoms": "Si3–O2", "group": "O(Si)", "length_ang": 1.721, "bond_order": 0.58, "charge": -1.03, "hydrogen_bonds_accepted": 0, "angle_from_the_leaving_atom": 92}, {"atoms": "Si3–O4", "group": "O(Si)", "length_ang": 1.677, "bond_order": 0.66, "charge": -0.99, "hydrogen_bonds_accepted": 1, "angle_from_the_leaving_atom": 119}, {"atoms": "Si3–O6", "group": "O(Si)", "length_ang": 1.669, "bond_order": 0.69, "charge": -1.0, "hydrogen_bonds_accepted": 0, "angle_from_the_leaving_atom": 126}, {"atoms": "Si3–O10", "group": "O(O)", "length_ang": 1.979, "bond_order": 0.37, "charge": -0.45, "hydrogen_bonds_accepted": 1, "angle_from_the_leaving_atom": 84}], "other_changing_bonds": [{"atoms": "O10–H27", "length_ang": 1.236, "bond_order": 0.39}, {"atoms": "O13–H27", "length_ang": 1.187, "bond_order": 0.45}], "other_imaginary_modes_counted_as_real_per_cm": ["107i"]}, {"point": "intermediate 2", "what": "an adduct", "molecules": "GeSi₄H₁₃O₅⁻ + H₃O⁺ + 2 H₂O", "free_energy_at_25_C_kJ_per_mol": {"ωB97M-V": 74.8, "PBE0-D3(BJ)": 74.2, "r²SCAN-D4": 60.8, "LC-ωPBE-D3(BJ)": 77.7, "ωB97M-V in C-PCM": 85.4}, "energy_without_thermal_terms_by_ωB97M-V_kJ_per_mol": 5.6, "centre": "Si3", "centre's_charge": 1.51, "centre's_neighbours": [{"atoms": "Si3–Ge8", "group": "GeH₃, which leaves", "length_ang": 2.408, "bond_order": 0.84, "charge": 0.14}, {"atoms": "Si3–O2", "group": "O(Si)", "length_ang": 1.677, "bond_order": 0.68, "charge": -1.0, "hydrogen_bonds_accepted": 0, "angle_from_the_leaving_atom": 127}, {"atoms": "Si3–O4", "group": "O(Si)", "length_ang": 1.69, "bond_order": 0.64, "charge": -0.99, "hydrogen_bonds_accepted": 1, "angle_from_the_leaving_atom": 120}, {"atoms": "Si3–O6", "group": "O(Si)", "length_ang": 1.739, "bond_order": 0.56, "charge": -1.03, "hydrogen_bonds_accepted": 0, "angle_from_the_leaving_atom": 89}, {"atoms": "Si3–O10", "group": "O(O)", "length_ang": 1.862, "bond_order": 0.46, "charge": -0.5, "hydrogen_bonds_accepted": 1, "angle_from_the_leaving_atom": 84}]}, {"point": "saddle 4", "what": "Between the two ends of its descents, Ge8–O10 forms, Si3–Ge8 breaks, O9–O10 breaks and H28 moves from O11 to O9.", "unstable_mode_per_cm": "482i", "that_mode_mostly_changes": ["O9–O10", "Ge8–O10"], "free_energy_at_25_C_kJ_per_mol": {"ωB97M-V": 112.1, "PBE0-D3(BJ)": 95.7, "r²SCAN-D4": 59.4, "LC-ωPBE-D3(BJ)": 130.9, "ωB97M-V in C-PCM": 114.9}, "energy_without_thermal_terms_by_ωB97M-V_kJ_per_mol": 41.2, "centre": "Si3", "centre's_charge": 1.61, "centre's_neighbours": [{"atoms": "Si3–Ge8", "group": "GeH₃, which leaves", "length_ang": 2.499, "bond_order": 0.66, "charge": 0.15}, {"atoms": "Si3–O2", "group": "O(Si)", "length_ang": 1.703, "bond_order": 0.58, "charge": -1.01, "hydrogen_bonds_accepted": 0, "angle_from_the_leaving_atom": 88}, {"atoms": "Si3–O4", "group": "O(Si)", "length_ang": 1.692, "bond_order": 0.63, "charge": -0.99, "hydrogen_bonds_accepted": 1, "angle_from_the_leaving_atom": 114}, {"atoms": "Si3–O6", "group": "O(Si)", "length_ang": 1.677, "bond_order": 0.67, "charge": -1.0, "hydrogen_bonds_accepted": 0, "angle_from_the_leaving_atom": 138}, {"atoms": "Si3–O10", "group": "O(O)", "length_ang": 1.739, "bond_order": 0.61, "charge": -0.55, "hydrogen_bonds_accepted": 1, "angle_from_the_leaving_atom": 73}], "other_changing_bonds": [{"atoms": "Ge8–O10", "length_ang": 2.602, "bond_order": 0.16}, {"atoms": "O9–O10", "length_ang": 1.649, "bond_order": 0.78}, {"atoms": "O9–H28", "length_ang": 1.498, "bond_order": 0.2}, {"atoms": "O11–H28", "length_ang": 1.042, "bond_order": 0.63}]}, "the products' complex"], "barrier_at_25_C_kJ_per_mol": {"ωB97M-V": 112.1, "PBE0-D3(BJ)": 95.7, "r²SCAN-D4": 60.8, "LC-ωPBE-D3(BJ)": 130.9, "ωB97M-V in C-PCM": 114.9}}, "a_third_path": {"mechanism": "oxidation in one step", "points": ["the reactants' complex", {"point": "saddle 5", "what": "Between the two ends of its descents, Si3–O10 forms, Ge8–O10 forms, Si3–Ge8 breaks, O9–O10 breaks, H27 moves from O10 to O11, H29 moves from O11 to O12, H30 moves from O12 to O13 and H32 moves from O13 to O9.", "unstable_mode_per_cm": "490i", "that_mode_mostly_changes": ["O9–O10", "Ge8–O10"], "free_energy_at_25_C_kJ_per_mol": {"ωB97M-V": 117.3, "PBE0-D3(BJ)": 100.6, "r²SCAN-D4": 57.4, "LC-ωPBE-D3(BJ)": 139.3, "ωB97M-V in C-PCM": 122.3}, "energy_without_thermal_terms_by_ωB97M-V_kJ_per_mol": 55.3, "centre": "Si3", "centre's_charge": 1.64, "centre's_neighbours": [{"atoms": "Si3–Ge8", "group": "GeH₃, which leaves", "length_ang": 2.526, "bond_order": 0.61, "charge": 0.15}, {"atoms": "Si3–O2", "group": "O(Si)", "length_ang": 1.658, "bond_order": 0.68, "charge": -1.0, "hydrogen_bonds_accepted": 0, "angle_from_the_leaving_atom": 123}, {"atoms": "Si3–O4", "group": "O(Si)", "length_ang": 1.712, "bond_order": 0.58, "charge": -1.02, "hydrogen_bonds_accepted": 0, "angle_from_the_leaving_atom": 85}, {"atoms": "Si3–O6", "group": "O(Si)", "length_ang": 1.663, "bond_order": 0.68, "charge": -1.01, "hydrogen_bonds_accepted": 0, "angle_from_the_leaving_atom": 124}, {"atoms": "Si3–O10", "group": "O(O)", "length_ang": 1.741, "bond_order": 0.57, "charge": -0.54, "hydrogen_bonds_accepted": 1, "angle_from_the_leaving_atom": 72}], "other_changing_bonds": [{"atoms": "Ge8–O10", "length_ang": 2.582, "bond_order": 0.19}, {"atoms": "O9–O10", "length_ang": 1.674, "bond_order": 0.74}, {"atoms": "O10–H27", "length_ang": 1.547, "bond_order": 0.17}, {"atoms": "O11–H27", "length_ang": 1.028, "bond_order": 0.66}, {"atoms": "O11–H29", "length_ang": 1.098, "bond_order": 0.54}, {"atoms": "O12–H29", "length_ang": 1.355, "bond_order": 0.3}]}, "the products' complex"], "barrier_at_25_C_kJ_per_mol": {"ωB97M-V": 117.3, "PBE0-D3(BJ)": 100.6, "r²SCAN-D4": 57.4, "LC-ωPBE-D3(BJ)": 139.3, "ωB97M-V in C-PCM": 122.3}}, "net_reaction": {"about": "That bond's reaction with the neutral reagent, between separate molecules in the continuum with no explicit water, each at 1 mol/L but for water, which is pure. The path's own products may differ from these, as by taking up water. Against eight measured equilibria, ωB97M-V's net reactions are 28 kJ/mol (109%) too favourable for the four in which HF replaces a borate's OH, and 6 (47%) off on average for the rest.", "smiles": "OO + [SiH3]O[Si]([GeH3])(O[SiH3])O[SiH3] >> O + [SiH3]O[Si](O[SiH3])(O[SiH3])[O][GeH3]", "free_energy_at_25_C_kJ_per_mol": {"ωB97M-V": -474.0, "PBE0-D3(BJ)": -453.6, "r²SCAN-D4": -466.6, "LC-ωPBE-D3(BJ)": -467.4, "CCSD(T)": -480.9, "ωB97M-V in C-PCM": -470.5}, "energy_without_thermal_terms_by_ωB97M-V_kJ_per_mol": -489.7}, "other_saddles_or_held_points": {"about": "These are the structures' own B3LYP-D4 energies, with no thermal terms, above the reactants' complex. None is on the paths above.", "list": [{"between": ["intermediate 2", "intermediate 1"], "is_a_saddle": true, "energy_kJ_per_mol": 77.6, "changing_bonds_ang": ["O–H 1.19", "O–H 1.22"]}]}, "starts_in_the_search": 8658, "doubts": ["Some of these results are doubtful; see the notes after them."], "series": ["Si–GeH₃, with GeH₃ or OSiH₃ on the centre, in which what changes is the number of OSiH₃ groups on the centre", "Si(OSiH₃)₃–GeH₃ with each etchant"], "structures_ang": {"the separate cluster": ["Si -0.483 2.704 -0.866", "O 0.263 1.235 -0.905", "Si 0.215 -0.350 -0.514", "Ge 0.981 -1.669 -2.326", "O 1.154 -0.593 0.800", "Si 1.936 0.060 2.096", "O -1.324 -0.743 -0.133", "Si -2.411 -1.137 1.043", "H -0.449 3.286 -2.228", "H -1.888 2.546 -0.420", "H 0.243 3.590 0.074", "H 2.423 -1.278 -2.706", "H 0.963 -3.164 -1.949", "H 0.078 -1.466 -3.559", "H 1.180 -0.258 3.330", "H 2.036 1.531 1.937", "H 3.291 -0.533 2.173", "H -3.071 -2.410 0.670", "H -1.714 -1.292 2.342", "H -3.423 -0.060 1.142"], "the reactants' complex": ["Si 1.318 -2.585 -0.312", "O 1.024 -0.981 -0.547", "Si 1.204 0.577 -0.124", "O 0.343 1.427 -1.235", "Si -0.036 3.004 -1.619", "O 0.479 0.837 1.326", "Si 0.669 0.627 2.962", "Ge 3.493 1.221 -0.071", "O -2.673 0.812 -1.846", "O -1.724 -0.168 -2.306", "O -2.452 0.676 0.802", "O -2.345 -2.614 -1.153", "O -2.290 -1.964 1.487", "H 0.777 -3.325 -1.474", "H 0.651 -3.033 0.933", "H 2.779 -2.808 -0.204", "H 1.194 3.824 -1.523", "H -0.553 3.008 -3.002", "H -1.053 3.514 -0.674", "H -0.338 1.476 3.635", "H 0.448 -0.798 3.300", "H 2.038 1.034 3.354", "H 3.631 2.684 0.386", "H 4.115 1.072 -1.472", "H 4.261 0.319 0.913", "H -2.626 0.726 -0.845", "H -0.861 0.240 -2.070", "H -1.551 1.003 0.967", "H -2.415 -0.271 1.093", "H -2.073 -1.774 -1.587", "H -1.771 -3.297 -1.532", "H -2.239 -2.308 0.560", "H -1.422 -2.151 1.876"], "saddle 1": ["Si 3.066 -1.009 -1.392", "O 1.455 -0.722 -1.492", "Si 0.043 -0.542 -0.643", "O -0.395 1.150 -0.375", "Si -1.313 2.067 -1.486", "O -0.929 -0.437 -2.091", "Si -0.664 -0.956 -3.625", "Ge -1.353 -2.335 0.148", "O 2.015 0.196 1.168", "O 0.811 -0.615 0.970", "O 0.178 2.237 1.711", "O -0.158 -0.978 3.505", "O -1.450 1.388 3.523", "H 3.464 -1.679 -2.656", "H 3.825 0.259 -1.276", "H 3.405 -1.906 -0.262", "H -1.322 3.394 -0.824", "H -2.698 1.576 -1.593", "H -0.631 2.190 -2.787", "H -0.210 -2.370 -3.646", "H 0.343 -0.124 -4.330", "H -1.950 -0.857 -4.360", "H -1.580 -3.342 -1.006", "H -2.753 -1.783 0.513", "H -0.867 -3.154 1.365", "H 1.643 1.021 1.545", "H -0.143 1.680 0.616", "H 0.222 3.204 1.637", "H -0.484 1.999 2.449", "H 0.621 -0.985 4.082", "H 0.203 -0.900 2.587", "H -1.381 1.832 4.383", "H -1.015 0.501 3.641"], "intermediate 1": ["Si -0.007 2.593 -2.755", "O -0.092 1.234 -1.829", "Si 0.511 0.428 -0.506", "O -0.192 0.804 0.967", "Si -1.694 1.298 1.467", "O -0.945 -0.767 -0.836", "Si -1.864 -0.794 -2.258", "Ge 2.502 1.794 -0.122", "O 1.267 -2.259 -0.815", "O 1.629 -0.850 -0.596", "O 1.371 -0.433 3.017", "O 1.021 -2.843 1.838", "O -1.464 -2.577 0.843", "H -0.577 3.744 -2.015", "H -0.796 2.342 -3.982", "H 1.401 2.886 -3.115", "H -2.353 2.068 0.387", "H -2.531 0.128 1.823", "H -1.503 2.152 2.661", "H -2.698 -2.009 -2.115", "H -2.731 0.397 -2.341", "H -0.985 -0.918 -3.436", "H 2.134 3.308 -0.066", "H 3.621 1.704 -1.195", "H 3.206 1.505 1.229", "H 1.263 -2.588 0.120", "H -1.139 -1.520 -0.139", "H 0.899 -0.331 3.857", "H 0.860 0.100 2.373", "H -0.620 -2.758 1.332", "H 1.384 -3.584 2.345", "H -2.087 -2.234 1.503", "H 1.206 -2.017 2.358"], "saddle 2": ["Si 0.459 2.392 -2.365", "O -0.049 1.313 -1.237", "Si 0.297 0.513 0.171", "O -0.489 1.094 1.525", "Si -2.023 1.336 2.075", "O -1.096 -0.630 -0.157", "Si -2.065 -0.648 -1.525", "Ge 2.351 1.675 0.884", "O 1.039 -2.099 -0.543", "O 1.419 -0.793 0.102", "O 1.682 -1.274 -3.180", "O 1.049 -2.191 2.622", "O -1.289 -2.426 1.451", "H -0.184 3.705 -2.119", "H 0.061 1.889 -3.700", "H 1.932 2.550 -2.309", "H -2.892 1.867 0.996", "H -2.607 0.070 2.586", "H -1.953 2.319 3.180", "H -2.978 -1.797 -1.320", "H -2.852 0.599 -1.626", "H -1.269 -0.861 -2.751", "H 2.109 3.214 0.959", "H 3.625 1.521 0.007", "H 2.803 1.284 2.319", "H 1.804 -2.635 -0.267", "H -1.217 -1.535 0.638", "H 0.852 -0.948 -3.559", "H 1.427 -1.603 -2.292", "H -0.434 -2.393 1.992", "H 1.460 -1.616 1.945", "H -2.017 -2.235 2.067", "H 1.039 -1.658 3.432"], "the products' complex": ["Si 3.083 -0.972 -0.074", "O 1.727 -0.087 -0.390", "Si 0.547 0.827 0.227", "O 1.104 2.282 0.680", "Si 1.742 3.734 0.232", "O -0.033 0.115 1.583", "Si -0.294 0.550 3.165", "Ge -2.202 1.872 -0.911", "O -0.950 -2.530 0.832", "O -0.610 0.955 -0.892", "O -0.862 -1.229 -2.656", "O -2.956 -1.841 -0.963", "O 0.676 -3.126 -1.310", "H 2.781 -2.025 0.922", "H 4.132 -0.073 0.465", "H 3.546 -1.573 -1.343", "H 3.213 3.605 0.106", "H 1.165 4.159 -1.065", "H 1.410 4.720 1.285", "H -0.971 -0.592 3.815", "H -1.151 1.757 3.216", "H 1.002 0.826 3.827", "H -2.841 1.447 -2.233", "H -1.826 3.358 -0.859", "H -2.975 1.407 0.329", "H -0.640 -1.671 1.176", "H -3.482 -2.588 -1.287", "H -0.253 -1.908 -2.282", "H -0.678 -0.423 -2.130", "H -2.298 -1.654 -1.678", "H -1.733 -2.304 0.275", "H 0.147 -2.982 -0.486", "H 0.480 -4.037 -1.577"], "saddle 3": ["Si -1.287 2.855 -1.444", "O -1.659 1.794 -0.254", "Si -0.900 0.387 0.382", "O 0.266 0.243 -0.816", "Si 0.592 -0.712 -2.121", "O -2.212 -0.617 0.147", "Si -3.676 -0.373 -0.581", "Ge -0.356 1.516 2.424", "O -0.280 -2.426 0.556", "O -0.123 -1.184 1.302", "O 2.726 1.169 0.331", "O 3.395 -3.061 0.242", "O 2.273 -1.108 1.652", "H -1.248 2.195 -2.775", "H 0.031 3.498 -1.204", "H -2.333 3.907 -1.468", "H 1.676 -1.672 -1.807", "H -0.625 -1.446 -2.542", "H 1.044 0.170 -3.224", "H -4.493 0.606 0.173", "H -3.515 0.087 -1.981", "H -4.364 -1.686 -0.580", "H 0.535 0.763 3.435", "H -1.668 1.885 3.156", "H 0.353 2.848 2.086", "H -1.227 -2.352 0.316", "H 1.099 -1.153 1.487", "H 1.888 1.074 -0.165", "H 2.603 1.963 0.875", "H 2.697 -1.850 1.128", "H 3.297 -3.934 0.655", "H 2.563 -0.251 1.223", "H 2.930 -3.135 -0.608"], "intermediate 2": ["Si -0.345 -2.438 -2.868", "O -0.216 -0.944 -2.183", "Si -0.727 -0.339 -0.705", "O 0.424 -0.549 0.515", "Si 2.024 -0.925 0.625", "O -1.626 -1.772 -0.300", "Si -1.597 -2.798 0.972", "Ge -2.697 0.976 -0.272", "O 1.370 1.177 -1.753", "O 0.011 1.292 -1.215", "O 0.390 2.924 0.679", "O 2.947 3.316 0.728", "O -0.244 1.279 2.580", "H 0.214 -3.496 -1.992", "H -1.752 -2.765 -3.200", "H 0.446 -2.393 -4.123", "H 2.490 -1.603 -0.607", "H 2.837 0.291 0.867", "H 2.195 -1.838 1.781", "H -0.310 -3.536 1.066", "H -1.814 -2.085 2.259", "H -2.689 -3.788 0.793", "H -2.587 2.517 -0.346", "H -3.817 0.567 -1.261", "H -3.236 0.640 1.141", "H 1.234 0.465 -2.410", "H 0.221 2.281 -0.130", "H 1.394 3.090 0.728", "H 0.128 2.379 1.499", "H 3.252 3.849 1.480", "H 3.385 2.455 0.835", "H -0.116 0.486 2.017", "H -1.190 1.284 2.800"], "saddle 4": ["Si 3.007 2.014 1.104", "O 1.584 1.262 0.836", "Si 0.604 -0.065 0.411", "O -0.779 0.847 0.069", "Si -0.940 2.504 0.061", "O 0.452 -0.676 1.966", "Si 0.657 -0.039 3.470", "Ge 2.084 -0.416 -1.572", "O -1.044 -2.437 0.473", "O 0.140 -1.584 -0.295", "O -2.838 -0.769 -0.112", "O -0.912 -2.304 -2.791", "O -3.320 -1.158 -2.567", "H 2.810 3.042 2.157", "H 4.047 1.054 1.555", "H 3.478 2.681 -0.136", "H -0.006 3.121 -0.908", "H -2.336 2.759 -0.365", "H -0.728 3.078 1.408", "H -0.172 1.178 3.650", "H 0.235 -1.071 4.446", "H 2.079 0.308 3.715", "H 1.893 0.849 -2.448", "H 1.998 -1.638 -2.510", "H 3.537 -0.363 -1.033", "H -0.744 -2.261 1.388", "H -2.179 -0.011 -0.096", "H -2.217 -1.561 0.160", "H -3.103 -0.919 -1.108", "H -0.501 -2.018 -1.943", "H -0.311 -1.978 -3.479", "H -4.017 -1.814 -2.725", "H -2.460 -1.614 -2.783"], "saddle 5": ["Si 2.198 -2.008 1.537", "O 1.348 -0.608 1.508", "Si 0.003 0.119 0.867", "O -0.013 1.452 1.940", "Si 0.785 1.793 3.332", "O 0.351 0.980 -0.513", "Si 0.804 2.536 -0.789", "Ge -2.330 -0.305 1.738", "O 0.454 -2.011 -0.987", "O -0.639 -1.273 0.043", "O -2.393 -0.826 -1.788", "O -1.289 0.335 -3.645", "O 1.076 -0.771 -3.308", "H 3.125 -2.107 0.384", "H 3.011 -1.986 2.781", "H 1.318 -3.200 1.586", "H 2.237 2.001 3.098", "H 0.212 3.046 3.884", "H 0.618 0.712 4.336", "H 1.137 2.642 -2.231", "H -0.296 3.483 -0.482", "H 2.000 2.909 0.007", "H -3.132 1.009 1.546", "H -2.126 -0.495 3.264", "H -3.247 -1.457 1.268", "H 0.072 -2.903 -0.968", "H -1.696 -1.012 -1.056", "H -2.718 -1.684 -2.112", "H -1.915 -0.293 -2.620", "H -0.338 0.015 -3.581", "H -1.268 1.294 -3.491", "H 0.862 -1.230 -2.454", "H 1.792 -0.155 -3.093"]}, "notes_on_the_results": {"doubts": ["For saddle 3: a further imaginary mode of 107i cm⁻¹ remained, though it was pushed along that mode and relaxed again."]}, "run_times": ["search by a learned potential (OrbMol-v2) plus a model of solvation (33 atoms): 1,019 s on 32 vCPUs (AMD EPYC).", "convergence of saddles, with the descents to their ends, by B3LYP-D4 in C-PCM water, in PySCF, 6 runs (33 atoms): 598 to 1,763 s each on 16 vCPUs (AMD EPYC).", "relaxation of the lowest candidates by B3LYP-D4 in C-PCM water, in PySCF, 4 runs (33 atoms): 150 to 829 s each on 16 vCPUs (AMD EPYC).", "vibrations by B3LYP-D4 in C-PCM water, in PySCF, 9 runs (33 atoms): 899 to 1,845 s each on 32 vCPUs (AMD EPYC, Intel Xeon).", "def2-TZVPD single points in PySCF, in four functionals in SMD water, and in ωB97M-V also in C-PCM and a vacuum, 9 runs (33 atoms): 809 to 1,416 s each on 8 vCPUs (AMD EPYC, Intel Xeon).", "search by a learned potential (OrbMol-v2) plus a model of solvation, 3 runs (13 to 21 atoms): 121 to 216 s each on 16 vCPUs (AMD EPYC, Intel Xeon).", "relaxation of the lowest candidates by B3LYP-D4 in C-PCM water, in PySCF, 2 runs (20 to 21 atoms): 370 to 461 s each on 8 vCPUs (AMD EPYC, Intel Xeon).", "vibrations by B3LYP-D4 in C-PCM water, in PySCF, 2 runs (20 to 21 atoms): 467 to 581 s each on 16 vCPUs (AMD EPYC).", "relaxation of the lowest candidates by B3LYP-D4 in C-PCM water, in PySCF, 3 runs (3 to 13 atoms): 17 to 130 s each on 4 vCPUs (AMD EPYC).", "vibrations by B3LYP-D4 in C-PCM water, in PySCF, 3 runs (3 to 13 atoms): 7 to 184 s each on 4 vCPUs (AMD EPYC, Intel Xeon).", "search by a learned potential (OrbMol-v2) plus a model of solvation, 2 runs (3 to 4 atoms): 10 to 60 s each on 4 vCPUs (AMD EPYC).", "ωB97M-V/def2-QZVPPD single point in SMD water, in PySCF, 9 runs (33 atoms): 308 to 448 s each on 32 vCPUs (AMD EPYC).", "def2-TZVPD single points in PySCF, in four functionals in SMD water, and in ωB97M-V also in C-PCM and a vacuum, 5 runs (3 to 21 atoms): 18 to 580 s each on 4 vCPUs (AMD EPYC, Intel Xeon).", "ωB97M-V/def2-QZVPPD single point in SMD water, in PySCF (20 atoms): 228 s on 8 vCPUs (Intel Xeon).", "ωB97M-V/def2-QZVPPD single point in SMD water, in PySCF (13 atoms): 65 s on 4 vCPUs (AMD EPYC)."]}